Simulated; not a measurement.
{"formula": "Li2BeF4", "space_group": "R-3", "property": "a structure, formation energy and energy above competing phases from up to four learned potentials", "method": {"name": "a look by learned potentials, starting from the crystal as relaxed in r²SCAN", "program": "UPET 0.3.1; MACE 0.3.16; ASE 3.30", "run_in": "the learned potential PET-MAD", "as_run": ["Learned potentials relaxed the crystal again, with its symmetry kept, so the structure and all values here come from their relaxations and not from DFT's. They give no moments and no gap. This is PET-MAD's structure."], "in_general": "Up to four learned potentials, and not DFT, relax the crystal, its elements and its likeliest competing phases: PET-MAD 1.6 and PET-OMATPES, which learned r²SCAN, and PET-OMat and MACE-MPA-0, which learned PBE. The first that suits it gives the values. None has dispersion or tells magnetic orders apart. For nine in ten dense, nonmagnetic crystals, volume was within 1% of r²SCAN's, and energy above competing phases within 25 meV per atom. ASE relaxes each structure, and our own scripts compare their energies. A gas is taken as a solid, with a fixed correction to r²SCAN's gas in the potentials that learned that functional."}, "notes": ["potential | learned from | space group | volume (Å³ per atom) | formation energy (eV per atom) | height above the lowest mixture (meV per atom) | height above the formula's lowest other listed structure (meV per atom)", "Fixed settings of the potentials' relaxations of a crystal and its competing phases, unless a run says otherwise: BFGS moves the atoms and the cell together, in steps of up to 0.15 Å, until the forces are under 0.003 eV/Å or ten energies in a row lie within 0.04 meV per atom. It stops after 300 steps, or fewer in a cell of over 20 atoms, and has then settled only if its energy moved by under 2 meV per atom in the last fifth of those steps."], "values": {"volume_in_a_learned_potential_at_its_own_relaxed_structure_in_Å³_per_atom": 10.73, "formation_energy_in_a_learned_potential_at_its_own_relaxed_structures_in_eV_per_atom": -3.347, "energy_above_competing_phases_in_a_learned_potential_at_its_own_relaxed_structures_in_meV_per_atom": -10}, "structure": {"cell": {"a": 13.257, "c": 8.856}, "sites": [["Li", "18f", 0.0168, 0.2078, 0.0851], ["Li", "18f", 0.0209, 0.2148, 0.4183], ["Be", "18f", 0.0157, 0.2122, 0.7504], ["F", "18f", 0.0057, 0.3237, 0.7512], ["F", "18f", 0.0762, 0.2046, 0.8963], ["F", "18f", 0.0827, 0.21, 0.6067], ["F", "18f", 0.1055, 0.2158, 0.2521]], "relaxed_in": "r²SCAN", "starting_structure": "a measured one from the Crystallography Open Database"}, "notes_on_the_results": {"notes": ["Learned potentials relaxed the crystal again, with its symmetry kept, so the structure and all values here come from their relaxations and not from DFT's. They give no moments and no gap. This is PET-MAD's structure.", "Relaxed Li₂BeF₄: space group R-3, 42 atoms in the primitive cell, 10.73 Å³ per atom, 2.19 g/cm³", "{\"group\": \"R-3\", \"cell\": {\"a\": 13.276, \"c\": 8.859}, \"sites\": [[\"Li\", \"18f\", 0.0167, 0.208, 0.085], [\"Li\", \"18f\", 0.0211, 0.2149, 0.4181], [\"Be\", \"18f\", 0.0156, 0.2124, 0.7504], [\"F\", \"18f\", 0.0053, 0.3236, 0.751], [\"F\", \"18f\", 0.0765, 0.2053, 0.8963], [\"F\", \"18f\", 0.0826, 0.2101, 0.6067], [\"F\", \"18f\", 0.1055, 0.2157, 0.2517]]}", "Neighbours: Li1 and Li2 have 4 F at 1.84 to 1.89 Å [LiF₄ tetrahedron, angles 104 to 117°]. Be has 4 F (2 at 1.55 and 2 at 1.56 Å) [BeF₄ tetrahedron]. F1, F2, F3 and F4 have 1 Be at 1.55 to 1.56 Å and 2 Li at 1.84 to 1.89 Å. The shortest Li–Be distance is 2.94 Å, Li–Li 2.95 Å and Be–Be 3.96 Å.", "PET-MAD | r²SCAN | R-3 | 10.73 | −3.347 | −10 | 2", "PET-OMATPES | r²SCAN | R-3 | 10.60 | −3.355 | −3 | 2", "PET-OMat | PBE | R-3 | 11.23 | −3.118 | −21 | −21", "MACE-MPA-0 | PBE | R-3 | 11.70 | −3.107 | −22 | −24", "Each potential's energies are on its own scale. It relaxed the elements too, and the listed phases that were likeliest to compete: 7 compounds of other formulas and 3 other structures of this formula. In PET-MAD the energy above these competing phases is −10 meV per atom, which is the height above the mixture. The crystal lies within 5 meV per atom of the lowest other listed structure in that potential, which counts as a tie.", "In PET-MAD and PET-OMATPES, the lowest mixture is 71% LiBeF₃ (from Alexandria, space group C2/c) and 29% LiF (from the Materials Project, space group Fm-3m), by atoms. In PET-OMat, it is 71% LiBeF₃ (from Alexandria, space group C2/c) and 29% LiF (from the Materials Project, space group P6_3mc), by atoms. In MACE-MPA-0, it is 71% LiBeF₃ (from Alexandria, space group Ibam, relaxed from C2/c) and 29% LiF (from the Materials Project, space group Fm-3m), by atoms. In each potential, the formula's lowest other listed structure is Li₂BeF₄ (structure by analogy, space group Pnma).", "Relaxing the crystal took 10 steps in PET-MAD, 15 steps in PET-OMATPES (from PET-MAD's result), 22 steps in PET-OMat and 24 steps in MACE-MPA-0."]}, "run_times": {"this_calculation": ["The learned potentials MACE-MPA-0, PET-MAD, PET-OMat and PET-OMATPES, relaxation in each, 16 runs: from 20 s (1 atom) to 93 s (28 atoms) on 4 vCPUs (AMD EPYC), summing to 12 min."]}}